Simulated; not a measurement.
{"formula": "Ba2Ga7Sn", "space_group": "P-4m2", "property": "electron–phonon coupling and superconductivity", "method": {"name": "Harmonic phonons and their coupling to the electrons by linear response in PBEsol, with spin–orbit coupling, and then the isotropic Eliashberg equations, with an assumed μ* of 0.13, the conventional value (arXiv:cond-mat/9604124), which we take at the phonons' root mean square energy", "program": "dft", "known_error": "In our tests on 11 heavy superconductors it gave 0.4 to 3.4 times the measured transition temperatures, and typically 0.8 times."}, "notes": ["The mesh of phonons stands for a supercell 13 Å wide. The electrons' smearing of 0.4 eV, with which the phonons were calculated, can hide a weak charge-density wave. For the sums over the Fermi surface, the phonons and their coupling were interpolated onto a much denser mesh.", "A transition temperature of zero means that none was found down to 0.1 K.", "Our own script gets the gap at 0 K, which is Δ and not 2Δ, from the isotropic transition by Mitrović's fit, the coherence length from that gap, and the penetration depth from λ and the plasma energy, as means over directions for a crystal without defects.", "It's in PBEsol since we don't run r²SCAN's linear response with spin–orbit coupling.", "The remaining notes are on the crystal's structure and ground state.", "r²SCAN puts grey tin, the reference for Sn, about 0.1 eV per atom too far below white tin, the metal (against the real difference in Mehl et al., arXiv:2010.07168). So a metal's formation energy can be about 0.1 eV too high for each Sn atom, as our fit to measured intermetallics also finds, with a wide scatter. That changes its energy above the hull only where elemental Sn is a competing phase."], "caution": "Some of these results are doubtful; see the notes after them.", "values": {"electron_phonon_coupling_lambda": 0.4, "lambda_by_the_element_that_moves": {"Ba": 0.08, "Ga": 0.28, "Sn": 0.04}, "three_lowest_branches_share_of_lambda_percent": 18, "most_strongly_coupled_share_of_the_zone_that_gives_half_of_lambda_percent": 33, "superconducting_temperature_K": 0.22, "superconducting_temperature_at_other_mu_star_K": {"0.10": 0.51, "0.16": 0}, "superconducting_temperature_anisotropic_K": 0.22, "superconducting_temperature_by_mcmillans_formula_K": 0.26, "superconducting_temperature_by_allen_and_dynes_formula_K": 0.26, "superconducting_gap_meV": 0.033, "london_penetration_depth_nm": 46, "coherence_length_nm": 4200, "sommerfeld_coefficient_with_phonon_enhancement_mJ_per_K2_per_mol_of_formula_units": 8.8, "states_of_both_spins_at_fermi_level_per_eV_per_atom": 0.27, "plasma_energy_eV": 5.1, "root_mean_square_fermi_speed_1e6_m_per_s": 0.92, "coupling_weighted_logarithmic_mean_phonon_energy_meV": 11, "coupling_weighted_root_mean_square_phonon_energy_meV": 14, "lambda_times_mean_square_phonon_energy_meV2": 78, "phonon_energy_below_which_half_of_lambda_lies_meV": 11, "highest_phonon_energy_meV": 26}, "structure": {"cell": {"a": 4.683, "c": 10.743}, "sites": [["Ba", "2g", 0, 0.5, 0.2402], ["Ga", "1a", 0, 0, 0], ["Ga", "1b", 0.5, 0.5, 0], ["Ga", "1c", 0.5, 0.5, 0.5], ["Ga", "2g", 0, 0.5, 0.6385], ["Ga", "2g", 0, 0.5, 0.8787], ["Sn", "1d", 0, 0, 0.5]], "relaxed_in": "r²SCAN", "starting_structure": "a calculated one from the Alexandria database"}, "ground_state": {"method": "r²SCAN", "program": "dft", "energy_above_hull_meV_per_atom": 18, "magnetic_order": "none"}, "notes_on_the_results": {"notes": ["The values aren't for the structure given, but for the one to which it relaxes again in PBEsol without spin–orbit coupling, where its volume is 2.9% smaller.", "The anisotropic transition temperature is from equations that let the gap vary over the Fermi surface, and follow the density of states away from the Fermi level. At a quarter of that temperature, the middle 90% of the states at the Fermi level have gaps of 0.029 to 0.040 meV, a spread of 35% of their mean. With a transition under 1 K, that spread is unsure, and isn't among the values.", "With an eighth of the points on the mesh for the Fermi surface, λ comes out within 1%, and the transition within 0.1 K. The full mesh's density of states is within 3% of the converged one. The phonons' own mesh wasn't refined. At q = (0, 0, 0.5), q = (0.5, 0, 0.5) and q = (0.5, 0.5, 0.5) in the reciprocal axes of the cell that is given, where a distortion would double the primitive cell, the phonons are merely interpolated, so an instability there could be missed."]}, "run_times": {"this_property": ["PBEsol single point, 2 runs (10 atoms): 9 s (75 k-points) and 28 s (384 k-points) on 4 vCPUs (Intel Xeon).", "PBEsol relaxation (10 atoms, 192 k-points, 6 steps): 35 s on 4 vCPUs (Intel Xeon).", "PBEsol+SOC DFPT electron–phonon coupling with its ground state, Boltzmann resistivity and Eliashberg equations (10 atoms, 216 k-points, 8-point q-mesh, 4,096-point fine k- and q-mesh): 4.2 h on 60 vCPUs (Intel Xeon).", "Together these used 254 vCPU-hours."]}}